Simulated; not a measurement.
{"material": "NiAl on InP(001)", "family": "semiconductors under one contact", "design": {"semiconductor": "InP", "face": "(001)", "contact": "NiAl"}, "name": "NiAl on InP(001)", "semiconductor": "InP", "semiconductor_face": "(001)", "contact": "NiAl", "contact_structure": "CsCl type", "contact_space_group": "Pm-3m", "spin": "none, so any magnetic order is left out", "terminating_element": null, "segregated_element": null, "method": "Periodic cells of alternating semiconductor and contact, each with two interfaces and its own orientation of the contact, which takes the strain. The learned potential PET-MAD chose each cell's endings and arrangement. Our DFT code then relaxed all but the semiconductor's middle in r²SCAN (PAW, 480 eV). A barrier joins r²SCAN's Fermi level to the bulk's HSE06 band edges through the electrostatic potential in that middle, with spin–orbit coupling in the valence edge. It and the interface energy are means of the cell's two interfaces. The interface energy is against the bulk semiconductor and the strained contact, whose strain energy is the learned potential's, at the chemical potentials given, which are in the middle of any range that is left free, and against the pure element for any added atoms. That with no reservoir has each cell at the potentials that favour it least, of those that the two crystals allow. A relaxation has settled once its forces are under 0.12 eV/Å and the next step promises under 0.03 eV, or once they are under 0.35 eV/Å and two steps have gained under 0.03 eV.", "check_against_measurements": {"summary": "The calculated electron barriers were compared with 84 published values, for cleanly laid metals and a few silicides on 16 semiconductors, and their difference between two semiconductors under one contact was 0.42 eV off (root mean square), or 0.38 eV without two partly finished cases. Diamond, SiC, GaN and ZnO were then set aside, as their barriers had been 0.6 to 1.2 eV off in separate checks of changing the contact, and on the other eleven it was 0.30 eV off, against 0.58 eV for predicting none, with barriers that were 0.16 eV too low on average, and nearly 0.4 eV on ZnS, ZnTe and CdTe. The difference between two contacts on one III–V crystal was worse than predicting none, and so was that between two nitrides or other such compounds on Si or Ge. On Ge, counting a later comparison, six of the seven contacts that were calculated under 0.35 eV measure 0.49 to 0.60. The ordered alloys, InAs, GaSb, AlSb, AlP, BP, BAs, BeTe, CdSe, the polar faces of CdS, compound contacts on any of these but Si and Ge, hole barriers, interface energies and the effect of changing the face are unchecked.", "properties": {"electron barrier": {"bar": "missed, with an error in a change of 0.42 eV, against a bar of 0.40 and 1.50 for predicting no change, once two partly finished cases are counted", "least_change_taken_as_resolved": "0.45 eV"}}, "failed": {"a barrier's change between two contacts on one III–V crystal": "an error in a change of 0.22 eV, against a bar of 0.40 and 0.17 for predicting no change", "a barrier's change between two nitrides or other such compounds on Si or Ge": "an error in a change of 0.36 eV, against a bar of 0.40 and 0.26 for predicting no change"}}, "notes": ["every interface is clean and at 0 K; the search lets the outer 3 to 4 Å of each crystal mix, which for a reactive metal can take up most or all of the contact, as that may be only 11 Å thick", "the search is short and can miss the lowest arrangement, and the barriers have no image lowering or band bending", "the k-mesh is shifted to leave out the zone's centre, so states at a band's very edge aren't sampled; a negative barrier means that the Fermi level lies in the band, and its size is rough", "VASP supplied the band edges' small steps from the k-mesh to the true extrema, and the spin–orbit shift"], "caution": "Some of these results are doubtful; see the notes after them.", "electron_barrier_eV": 0.37, "hole_barrier_eV": 0.97, "hse06_band_gap_eV": 1.34, "interface_energy_J_per_m2": 1.09, "interface_energy_with_no_reservoir_J_per_m2": 1.46, "values_are": "means over the cells", "cells_without_a_result": 0, "barrier_standard_error_eV": 0.07, "barrier_standard_error_is": "from the 0.14 eV by which such a contact's cells usually scatter", "chemical_potentials_against_the_elements_eV": {"In": -0.38, "P": -0.38, "Ni": -0.68, "Al": -0.68}, "cells": [{"contact_face": "(100)", "contact_strains_percent": [3.1, 3.1], "area_angstrom2": 69.7, "formula": "Al32In32Ni36P36", "electron_barrier_eV": 0.26, "hole_barrier_eV": 1.07, "interface_energy_J_per_m2": 0.86, "k_mesh": [4, 4, 1], "largest_force_eV_per_angstrom": 0.072, "relaxation_settled": true, "thickest_mixed_layer_angstrom": 0.0, "contact_atoms": 68, "contact_atoms_over_3.6_angstrom_from_the_semiconductors": 48, "structure_from_the_learned_potential": {"lattice_angstrom": [[8.349, 0.0, 0.0], [0.0, 8.349, 0.0], [2.089, 2.094, 36.948]], "species": ["Ni", "Ni", "Ni", "Ni", "Ni", "Ni", "Ni", "Ni", "Al", "Al", "Al", "Al", "Al", "Al", "Al", "Al", "Ni", "Ni", "Ni", "Ni", "Ni", "Ni", "P", "P", "P", "P", "In", "In", "In", "In", "P", "P", "P", "P", "In", "In", "In", "In", "P", "P", "P", "P", "In", "In", "In", "In", "P", "P", "P", "P", "In", "In", "In", "In", "P", "P", "P", "P", "In", "In", "In", "In", "P", "P", "P", "P", "In", "In", "In", "In", "P", "P", "P", "P", "In", "In", "In", "In", "P", "P", "P", "P", "In", "In", "In", "In", "P", "P", "P", "P", "Ni", "Ni", "Ni", "Ni", "Ni", "Ni", "Al", "Al", "Al", "Al", "Al", "Al", "Al", "Al", "Ni", "Ni", "Ni", "Ni", "Ni", "Ni", "Ni", "Ni", "Al", "Al", "Al", "Al", "Al", "Al", "Al", "Al", "Ni", "Ni", "Ni", "Ni", "Ni", "Ni", "Ni", "Ni", "Al", "Al", "Al", "Al", "Al", "Al", "Al", "Al"], "cartesian_positions_angstrom": [[2.085, 2.079, -15.724], [6.259, 2.079, -15.724], [6.259, 6.253, -15.716], [2.084, 6.252, -15.716], [8.348, 4.202, -15.7], [4.171, 4.202, -15.7], [4.171, 8.304, -15.699], [8.347, 8.303, -15.699], [4.172, 2.079, -14.378], [8.347, 2.079, -14.378], [8.345, 6.253, -14.304], [4.171, 6.253, -14.304], [6.259, 8.318, -14.266], [2.085, 8.318, -14.266], [2.085, 4.188, -14.267], [6.26, 4.189, -14.267], [4.173, 0.041, -12.955], [8.348, 0.041, -12.955], [8.349, 4.112, -12.953], [4.174, 4.112, -12.953], [6.262, 2.082, -12.929], [2.087, 2.082, -12.928], [8.348, 2.075, -11.904], [4.174, 2.075, -11.904], [4.177, 6.253, -11.91], [8.351, 6.253, -11.91], [2.089, 6.258, -10.455], [6.263, 6.258, -10.456], [6.258, 2.086, -10.223], [2.084, 2.086, -10.223], [6.262, 4.223, -8.861], [2.087, 4.223, -8.861], [6.265, 8.296, -8.864], [2.09, 8.296, -8.864], [4.173, 4.182, -7.382], [4.176, 8.34, -7.385], [-0.002, 4.181, -7.382], [0.001, 8.34, -7.385], [4.176, 6.26, -5.904], [4.176, 2.085, -5.919], [0.001, 6.26, -5.904], [0.002, 2.085, -5.919], [6.262, 2.087, -4.428], [6.262, 6.262, -4.428], [2.087, 2.087, -4.428], [2.087, 6.262, -4.428], [6.262, 4.174, -2.952], [6.262, 0.0, -2.952], [2.087, 4.174, -2.952], [2.087, 0.0, -2.952], [0.0, 8.349, -1.476], [0.0, 4.174, -1.476], [4.174, 8.349, -1.476], [4.174, 4.174, -1.476], [0.0, 2.087, 0.0], [0.0, 6.262, 0.0], [4.174, 2.087, 0.0], [4.174, 6.262, 0.0], [2.087, 6.262, 1.476], [2.087, 2.087, 1.476], [6.262, 6.262, 1.476], [6.262, 2.087, 1.476], [2.087, 0.0, 2.952], [2.087, 4.174, 2.952], [6.262, 0.0, 2.952], [6.262, 4.174, 2.952], [4.174, 4.174, 4.428], [4.174, 8.349, 4.428], [0.0, 4.174, 4.428], [0.0, 0.0, 4.428], [4.176, 6.261, 5.919], [4.176, 2.086, 5.918], [-0.0, 6.261, 5.904], [-0.0, 2.086, 5.905], [6.269, 2.088, 7.385], [6.27, 6.262, 7.385], [2.079, 2.089, 7.383], [2.078, 6.263, 7.383], [2.036, 4.175, 8.862], [2.036, 8.349, 8.862], [6.312, 4.173, 8.863], [6.313, -0.001, 8.863], [4.173, 4.175, 10.223], [4.174, -0.0, 10.223], [0.0, 4.176, 10.455], [0.0, 0.002, 10.455], [8.344, 6.263, 11.91], [8.344, 2.089, 11.91], [4.17, 2.088, 11.905], [4.17, 6.262, 11.905], [4.173, -0.0, 12.929], [4.173, 4.174, 12.929], [2.133, 2.086, 12.951], [2.134, 6.26, 12.951], [6.206, 2.084, 12.954], [6.206, 6.258, 12.954], [2.06, 8.347, 14.268], [2.06, 4.172, 14.268], [6.28, 8.346, 14.27], [6.28, 4.171, 14.27], [8.344, 6.258, 14.307], [8.344, 2.083, 14.307], [4.169, 6.26, 14.381], [4.169, 2.086, 14.381], [2.046, 6.259, 15.701], [2.046, 2.086, 15.701], [6.294, 6.258, 15.702], [6.294, 2.085, 15.702], [8.346, 4.172, 15.72], [8.347, 8.346, 15.72], [4.171, 8.347, 15.727], [4.171, 4.172, 15.727], [4.171, 2.086, 17.095], [2.081, 8.347, 17.082], [4.171, 6.258, 17.095], [2.082, 4.173, 17.088], [8.346, 2.086, 17.104], [6.262, 8.347, 17.083], [8.346, 6.258, 17.104], [6.262, 4.172, 17.088], [2.086, 2.085, 18.476], [8.347, 8.346, 18.475], [2.086, 6.259, 18.475], [8.347, 4.172, 18.49], [6.259, 2.085, 18.476], [4.172, 8.346, 18.461], [6.259, 6.259, 18.475], [4.172, 4.172, 18.476], [4.173, 2.082, 19.863], [2.086, 8.347, 19.847], [4.173, 6.262, 19.862], [2.086, 4.172, 19.855], [8.347, 2.082, 19.868], [6.259, 8.347, 19.847], [8.347, 6.262, 19.867], [6.259, 4.172, 19.855]]}, "structure_relaxed_in_r2scan": {"lattice_angstrom": [[8.349, 0.0, 0.0], [0.0, 8.349, 0.0], [2.085, 2.093, 36.875]], "species": ["Ni", "Ni", "Ni", "Ni", "Ni", "Ni", "Ni", "Ni", "Al", "Al", "Al", "Al", "Al", "Al", "Al", "Al", "Ni", "Ni", "Ni", "Ni", "Ni", "Ni", "P", "P", "P", "P", "In", "In", "In", "In", "P", "P", "P", "P", "In", "In", "In", "In", "P", "P", "P", "P", "In", "In", "In", "In", "P", "P", "P", "P", "In", "In", "In", "In", "P", "P", "P", "P", "In", "In", "In", "In", "P", "P", "P", "P", "In", "In", "In", "In", "P", "P", "P", "P", "In", "In", "In", "In", "P", "P", "P", "P", "In", "In", "In", "In", "P", "P", "P", "P", "Ni", "Ni", "Ni", "Ni", "Ni", "Ni", "Al", "Al", "Al", "Al", "Al", "Al", "Al", "Al", "Ni", "Ni", "Ni", "Ni", "Ni", "Ni", "Ni", "Ni", "Al", "Al", "Al", "Al", "Al", "Al", "Al", "Al", "Ni", "Ni", "Ni", "Ni", "Ni", "Ni", "Ni", "Ni", "Al", "Al", "Al", "Al", "Al", "Al", "Al", "Al"], "cartesian_positions_angstrom": [[2.086, 2.081, -15.713], [6.261, 2.081, -15.72], [6.26, 6.255, -15.717], [2.086, 6.255, -15.709], [8.349, 4.198, -15.703], [4.172, 4.198, -15.703], [4.172, 8.311, -15.703], [8.349, 8.311, -15.703], [4.174, 2.08, -14.361], [8.348, 2.08, -14.361], [8.348, 6.255, -14.308], [4.172, 6.255, -14.308], [6.261, 8.321, -14.22], [2.086, 8.322, -14.219], [2.086, 4.188, -14.219], [6.261, 4.19, -14.22], [4.173, 0.019, -12.926], [8.348, 0.019, -12.926], [8.348, 4.14, -12.926], [4.173, 4.14, -12.926], [6.261, 2.082, -12.917], [2.086, 2.082, -12.911], [8.346, 2.079, -11.915], [4.176, 2.079, -11.915], [4.176, 6.254, -11.92], [8.347, 6.254, -11.92], [2.087, 6.259, -10.479], [6.262, 6.259, -10.476], [6.26, 2.086, -10.242], [2.086, 2.086, -10.243], [6.261, 4.222, -8.878], [2.087, 4.222, -8.879], [6.262, 8.298, -8.879], [2.087, 8.297, -8.88], [4.174, 4.18, -7.395], [4.174, 8.341, -7.396], [-0.0, 4.18, -7.395], [-0.0, 8.341, -7.396], [4.174, 6.261, -5.905], [4.174, 2.086, -5.917], [-0.0, 6.261, -5.905], [0.0, 2.086, -5.917], [6.262, 2.087, -4.428], [6.262, 6.262, -4.428], [2.087, 2.087, -4.428], [2.087, 6.262, -4.428], [6.262, 4.174, -2.952], [6.262, 0.0, -2.952], [2.087, 4.174, -2.952], [2.087, 0.0, -2.952], [0.0, 8.349, -1.476], [0.0, 4.174, -1.476], [4.174, 8.349, -1.476], [4.174, 4.174, -1.476], [0.0, 2.087, 0.0], [0.0, 6.262, 0.0], [4.174, 2.087, 0.0], [4.174, 6.262, 0.0], [2.087, 6.262, 1.476], [2.087, 2.087, 1.476], [6.262, 6.262, 1.476], [6.262, 2.087, 1.476], [2.087, 0.0, 2.952], [2.087, 4.174, 2.952], [6.262, 0.0, 2.952], [6.262, 4.174, 2.952], [4.174, 4.174, 4.428], [4.174, 8.349, 4.428], [0.0, 4.174, 4.428], [0.0, 0.0, 4.428], [4.174, 6.262, 5.919], [4.174, 2.087, 5.919], [-0.001, 6.262, 5.907], [-0.001, 2.087, 5.907], [6.267, 2.087, 7.4], [6.268, 6.262, 7.4], [2.08, 2.087, 7.4], [2.08, 6.262, 7.4], [2.036, 4.174, 8.886], [2.036, 8.349, 8.885], [6.31, 4.174, 8.887], [6.31, -0.0, 8.885], [4.173, 4.174, 10.253], [4.173, -0.001, 10.252], [-0.001, 4.174, 10.488], [-0.001, -0.0, 10.485], [8.344, 6.263, 11.932], [8.344, 2.085, 11.932], [4.169, 2.084, 11.928], [4.169, 6.263, 11.928], [4.172, -0.001, 12.929], [4.172, 4.174, 12.923], [2.109, 2.086, 12.94], [2.109, 6.261, 12.94], [6.23, 2.086, 12.94], [6.23, 6.26, 12.94], [2.062, 8.348, 14.236], [2.064, 4.173, 14.235], [6.279, 8.348, 14.236], [6.278, 4.173, 14.235], [8.345, 6.259, 14.322], [8.345, 2.086, 14.322], [4.17, 6.261, 14.377], [4.17, 2.086, 14.377], [2.052, 6.259, 15.72], [2.052, 2.087, 15.72], [6.288, 6.259, 15.72], [6.288, 2.087, 15.72], [8.345, 4.173, 15.726], [8.345, 8.347, 15.734], [4.17, 8.348, 15.738], [4.17, 4.174, 15.73], [4.17, 2.089, 17.077], [2.084, 8.348, 17.057], [4.17, 6.258, 17.077], [2.084, 4.173, 17.062], [8.345, 2.089, 17.084], [6.256, 8.347, 17.057], [8.345, 6.257, 17.084], [6.257, 4.173, 17.062], [2.082, 2.085, 18.448], [8.345, 8.347, 18.448], [2.083, 6.261, 18.448], [8.345, 4.173, 18.454], [6.259, 2.085, 18.448], [4.171, 8.348, 18.443], [6.259, 6.261, 18.448], [4.171, 4.173, 18.448], [4.171, 2.087, 19.834], [2.086, 8.347, 19.811], [4.171, 6.259, 19.834], [2.086, 4.173, 19.818], [8.345, 2.087, 19.839], [6.255, 8.347, 19.811], [8.345, 6.259, 19.839], [6.256, 4.173, 19.818]]}}, {"contact_face": "(110)", "contact_strains_percent": [3.1, -2.8], "area_angstrom2": 69.7, "formula": "Al42In32Ni42P34", "electron_barrier_eV": 0.37, "hole_barrier_eV": 0.97, "interface_energy_J_per_m2": 1.05, "rough_electron_barriers_at_the_semiconductors_upper_and_lower_faces_from_the_field_in_its_middle_eV": [0.63, 0.11], "k_mesh": [4, 4, 1], "largest_force_eV_per_angstrom": 0.071, "relaxation_settled": true, "thickest_mixed_layer_angstrom": 0.0, "contact_atoms": 84, "contact_atoms_over_3.6_angstrom_from_the_semiconductors": 62, "structure_from_the_learned_potential": {"lattice_angstrom": [[8.349, 0.0, 0.0], [0.0, 8.349, 0.0], [4.001, 3.486, 38.714]], "species": ["Al", "Al", "Al", "Al", "Al", "Al", "Ni", "Ni", "Ni", "Ni", "Ni", "Ni", "Ni", "Ni", "Ni", "Ni", "Al", "Al", "Al", "Al", "Al", "Al", "Ni", "Ni", "P", "P", "P", "P", "In", "In", "In", "In", "P", "P", "P", "P", "In", "In", "In", "In", "P", "P", "P", "P", "In", "In", "In", "In", "P", "P", "P", "P", "In", "In", "In", "In", "P", "P", "P", "P", "In", "In", "In", "In", "P", "P", "P", "P", "In", "In", "In", "In", "P", "P", "P", "P", "In", "In", "In", "In", "P", "P", "P", "P", "In", "In", "In", "In", "P", "P", "Ni", "Ni", "Al", "Al", "Al", "Al", "Al", "Al", "Ni", "Ni", "Ni", "Ni", "Ni", "Ni", "Ni", "Ni", "Ni", "Ni", "Al", "Al", "Al", "Al", "Al", "Al", "Ni", "Al", "Ni", "Al", "Ni", "Al", "Ni", "Al", "Ni", "Al", "Ni", "Al", "Ni", "Al", "Ni", "Al", "Ni", "Al", "Ni", "Al", "Ni", "Al", "Ni", "Al", "Ni", "Al", "Ni", "Al", "Ni", "Al", "Ni", "Al", "Ni", "Al", "Ni", "Al"], "cartesian_positions_angstrom": [[4.394, 8.341, -15.813], [0.219, 8.341, -15.813], [4.391, 2.791, -15.764], [0.217, 2.791, -15.764], [4.392, 5.54, -15.764], [0.217, 5.54, -15.764], [6.476, 6.913, -15.76], [2.302, 6.913, -15.76], [2.301, 1.418, -15.758], [6.476, 1.418, -15.758], [2.312, 4.166, -15.757], [6.487, 4.166, -15.757], [4.436, 6.974, -13.783], [0.262, 6.974, -13.783], [0.263, 1.357, -13.782], [4.438, 1.357, -13.782], [6.512, 8.34, -13.777], [2.337, 8.34, -13.777], [2.307, 5.561, -13.735], [6.482, 5.561, -13.735], [6.482, 2.774, -13.733], [2.307, 2.774, -13.734], [0.211, 4.166, -13.377], [4.386, 4.166, -13.376], [8.351, 2.438, -11.902], [0.004, 5.894, -11.904], [4.177, 2.438, -11.902], [4.178, 5.894, -11.904], [6.262, 6.157, -10.342], [6.261, 2.182, -10.341], [2.086, 2.182, -10.341], [2.087, 6.157, -10.342], [6.259, 8.344, -8.988], [2.085, 8.344, -8.989], [2.09, 4.17, -8.753], [6.264, 4.17, -8.753], [4.175, 4.174, -7.303], [4.17, 8.348, -7.451], [0.001, 4.174, -7.303], [-0.004, 8.348, -7.451], [4.175, 6.297, -5.916], [4.176, 2.048, -5.916], [0.001, 6.297, -5.916], [0.001, 2.048, -5.916], [6.262, 2.087, -4.428], [6.262, 6.262, -4.428], [2.087, 2.087, -4.428], [2.087, 6.262, -4.428], [6.262, 4.174, -2.952], [6.262, 0.0, -2.952], [2.087, 4.174, -2.952], [2.087, 0.0, -2.952], [0.0, 8.349, -1.476], [0.0, 4.174, -1.476], [4.174, 8.349, -1.476], [4.174, 4.174, -1.476], [0.0, 2.087, 0.0], [0.0, 6.262, 0.0], [4.174, 2.087, 0.0], [4.174, 6.262, 0.0], [2.087, 6.262, 1.476], [2.087, 2.087, 1.476], [6.262, 6.262, 1.476], [6.262, 2.087, 1.476], [2.087, 0.0, 2.952], [2.087, 4.174, 2.952], [6.262, 0.0, 2.952], [6.262, 4.174, 2.952], [4.174, 4.174, 4.428], [4.174, 8.349, 4.428], [0.0, 4.174, 4.428], [0.0, 0.0, 4.428], [4.166, 6.261, 5.963], [4.185, 2.087, 5.847], [-0.008, 6.261, 5.963], [0.01, 2.087, 5.847], [6.272, 2.087, 7.283], [6.251, 6.263, 7.493], [2.098, 2.087, 7.283], [2.076, 6.263, 7.493], [6.245, 4.067, 8.854], [2.07, 0.109, 8.856], [2.07, 4.067, 8.854], [6.244, 0.109, 8.856], [4.147, 3.703, 10.334], [8.322, 3.703, 10.334], [8.322, 0.479, 10.336], [4.147, 0.479, 10.336], [4.53, 6.263, 11.108], [0.351, 6.263, 11.109], [4.216, 2.089, 12.525], [0.042, 2.089, 12.527], [6.39, 6.263, 12.601], [2.212, 6.263, 12.603], [2.123, 3.441, 12.762], [2.122, 0.736, 12.763], [6.296, 0.736, 12.763], [6.296, 3.441, 12.762], [4.186, 4.77, 12.776], [0.01, 7.759, 12.776], [4.184, 7.754, 12.776], [0.012, 4.765, 12.776], [6.33, 4.887, 14.705], [6.332, 7.637, 14.706], [2.156, 4.886, 14.706], [2.157, 7.637, 14.706], [2.15, 2.087, 14.819], [6.324, 2.087, 14.819], [0.075, 6.261, 14.762], [4.249, 6.261, 14.764], [4.237, 3.453, 14.768], [4.237, 0.722, 14.768], [0.063, 0.722, 14.769], [0.063, 3.453, 14.769], [0.068, 7.647, 16.815], [2.156, 6.261, 16.793], [4.243, 7.647, 16.815], [6.331, 6.261, 16.792], [0.07, 2.087, 16.808], [2.155, 0.68, 16.805], [4.245, 2.087, 16.808], [6.33, 0.68, 16.804], [0.068, 4.875, 16.816], [2.155, 3.494, 16.804], [4.243, 4.875, 16.816], [6.33, 3.494, 16.803], [6.323, 7.65, 18.854], [0.063, 6.263, 18.851], [2.149, 7.65, 18.854], [4.238, 6.263, 18.851], [6.327, 2.087, 18.845], [0.063, 0.693, 18.851], [2.153, 2.087, 18.845], [4.238, 0.693, 18.851], [6.326, 4.87, 18.85], [0.064, 3.478, 18.85], [2.151, 4.87, 18.85], [4.238, 3.478, 18.85], [4.238, 7.652, 20.903], [6.32, 6.262, 20.896], [0.064, 7.652, 20.903], [2.146, 6.262, 20.896], [4.232, 2.083, 20.884], [6.32, 0.693, 20.893], [0.057, 2.083, 20.884], [2.146, 0.693, 20.893], [4.232, 4.871, 20.882], [6.318, 3.477, 20.904], [0.058, 4.871, 20.882], [2.143, 3.477, 20.904]]}, "structure_relaxed_in_r2scan": {"lattice_angstrom": [[8.349, 0.0, 0.0], [0.0, 8.349, 0.0], [4.022, 3.489, 38.731]], "species": ["Al", "Al", "Al", "Al", "Al", "Al", "Ni", "Ni", "Ni", "Ni", "Ni", "Ni", "Ni", "Ni", "Ni", "Ni", "Al", "Al", "Al", "Al", "Al", "Al", "Ni", "Ni", "P", "P", "P", "P", "In", "In", "In", "In", "P", "P", "P", "P", "In", "In", "In", "In", "P", "P", "P", "P", "In", "In", "In", "In", "P", "P", "P", "P", "In", "In", "In", "In", "P", "P", "P", "P", "In", "In", "In", "In", "P", "P", "P", "P", "In", "In", "In", "In", "P", "P", "P", "P", "In", "In", "In", "In", "P", "P", "P", "P", "In", "In", "In", "In", "P", "P", "Ni", "Ni", "Al", "Al", "Al", "Al", "Al", "Al", "Ni", "Ni", "Ni", "Ni", "Ni", "Ni", "Ni", "Ni", "Ni", "Ni", "Al", "Al", "Al", "Al", "Al", "Al", "Ni", "Al", "Ni", "Al", "Ni", "Al", "Ni", "Al", "Ni", "Al", "Ni", "Al", "Ni", "Al", "Ni", "Al", "Ni", "Al", "Ni", "Al", "Ni", "Al", "Ni", "Al", "Ni", "Al", "Ni", "Al", "Ni", "Al", "Ni", "Al", "Ni", "Al", "Ni", "Al"], "cartesian_positions_angstrom": [[4.371, 8.334, -15.841], [0.197, 8.334, -15.841], [4.378, 2.795, -15.792], [0.203, 2.795, -15.792], [4.377, 5.539, -15.799], [0.203, 5.539, -15.799], [6.454, 6.918, -15.756], [2.28, 6.918, -15.756], [2.282, 1.407, -15.769], [6.456, 1.407, -15.769], [2.311, 4.166, -15.843], [6.485, 4.166, -15.843], [4.382, 6.942, -13.818], [0.207, 6.942, -13.818], [0.199, 1.386, -13.813], [4.373, 1.386, -13.813], [6.459, 8.336, -13.797], [2.284, 8.336, -13.797], [2.258, 5.535, -13.794], [6.433, 5.535, -13.794], [6.431, 2.793, -13.792], [2.256, 2.793, -13.792], [0.131, 4.166, -13.269], [4.305, 4.166, -13.269], [8.406, 2.411, -11.906], [0.048, 5.927, -11.906], [4.231, 2.411, -11.906], [4.223, 5.927, -11.905], [6.301, 6.174, -10.343], [6.309, 2.167, -10.338], [2.135, 2.167, -10.338], [2.126, 6.174, -10.343], [6.282, 8.344, -8.958], [2.108, 8.344, -8.958], [2.114, 4.172, -8.767], [6.288, 4.172, -8.767], [4.198, 4.173, -7.311], [4.192, 8.348, -7.445], [0.023, 4.173, -7.311], [0.017, 8.348, -7.445], [4.179, 6.294, -5.908], [4.178, 2.052, -5.908], [0.004, 6.294, -5.908], [0.004, 2.052, -5.908], [6.262, 2.087, -4.428], [6.262, 6.262, -4.428], [2.087, 2.087, -4.428], [2.087, 6.262, -4.428], [6.262, 4.174, -2.952], [6.262, 0.0, -2.952], [2.087, 4.174, -2.952], [2.087, 0.0, -2.952], [0.0, 8.349, -1.476], [0.0, 4.174, -1.476], [4.174, 8.349, -1.476], [4.174, 4.174, -1.476], [0.0, 2.087, 0.0], [0.0, 6.262, 0.0], [4.174, 2.087, 0.0], [4.174, 6.262, 0.0], [2.087, 6.262, 1.476], [2.087, 2.087, 1.476], [6.262, 6.262, 1.476], [6.262, 2.087, 1.476], [2.087, 0.0, 2.952], [2.087, 4.174, 2.952], [6.262, 0.0, 2.952], [6.262, 4.174, 2.952], [4.174, 4.174, 4.428], [4.174, 8.349, 4.428], [0.0, 4.174, 4.428], [0.0, 0.0, 4.428], [4.172, 6.262, 5.96], [4.188, 2.087, 5.846], [-0.003, 6.262, 5.96], [0.013, 2.087, 5.846], [6.277, 2.086, 7.29], [6.258, 6.261, 7.496], [2.102, 2.086, 7.29], [2.084, 6.261, 7.496], [6.256, 4.067, 8.861], [2.081, 0.106, 8.864], [2.082, 4.067, 8.861], [6.255, 0.106, 8.864], [4.162, 3.677, 10.343], [8.336, 3.677, 10.342], [8.336, 0.5, 10.345], [4.161, 0.5, 10.345], [4.501, 6.26, 11.119], [0.325, 6.26, 11.119], [4.21, 2.087, 12.549], [0.036, 2.087, 12.549], [6.379, 6.262, 12.632], [2.205, 6.262, 12.632], [2.119, 3.442, 12.784], [2.121, 0.735, 12.782], [6.295, 0.735, 12.782], [6.294, 3.442, 12.784], [4.181, 4.752, 12.756], [0.01, 7.772, 12.755], [4.184, 7.771, 12.755], [0.007, 4.751, 12.756], [6.333, 4.88, 14.741], [6.333, 7.639, 14.73], [2.159, 4.88, 14.74], [2.159, 7.639, 14.73], [2.154, 2.089, 14.817], [6.329, 2.089, 14.817], [0.076, 6.261, 14.745], [4.25, 6.261, 14.745], [4.239, 3.452, 14.768], [4.239, 0.722, 14.768], [0.064, 0.722, 14.768], [0.064, 3.452, 14.768], [0.07, 7.645, 16.791], [2.153, 6.266, 16.803], [4.245, 7.646, 16.791], [6.328, 6.266, 16.803], [0.063, 2.084, 16.833], [2.153, 0.673, 16.804], [4.237, 2.084, 16.833], [6.327, 0.673, 16.804], [0.066, 4.88, 16.793], [2.151, 3.496, 16.8], [4.241, 4.88, 16.793], [6.326, 3.496, 16.8], [6.303, 7.65, 18.868], [0.05, 6.264, 18.837], [2.128, 7.65, 18.868], [4.224, 6.264, 18.837], [6.313, 2.093, 18.823], [0.05, 0.683, 18.841], [2.139, 2.093, 18.823], [4.225, 0.683, 18.841], [6.311, 4.866, 18.852], [0.053, 3.488, 18.841], [2.136, 4.866, 18.852], [4.228, 3.487, 18.841], [4.238, 7.654, 20.889], [6.322, 6.254, 20.886], [0.063, 7.654, 20.889], [2.147, 6.254, 20.886], [4.232, 2.085, 20.844], [6.321, 0.706, 20.888], [0.058, 2.085, 20.844], [2.146, 0.706, 20.888], [4.238, 4.872, 20.865], [6.32, 3.475, 20.909], [0.064, 4.872, 20.865], [2.145, 3.475, 20.909]]}}, {"contact_face": "(110)", "contact_strains_percent": [3.1, -2.8], "area_angstrom2": 69.7, "formula": "Al42In32Ni42P34", "electron_barrier_eV": 0.46, "hole_barrier_eV": 0.88, "interface_energy_J_per_m2": 1.2, "k_mesh": [4, 2, 1], "largest_force_eV_per_angstrom": 0.038, "relaxation_settled": true, "thickest_mixed_layer_angstrom": 0.0, "contact_atoms": 84, "contact_atoms_over_3.6_angstrom_from_the_semiconductors": 60, "structure_from_the_learned_potential": {"lattice_angstrom": [[4.174, 4.174, 0.0], [-8.349, 8.349, 0.0], [1.364, 2.783, 38.601]], "species": ["Al", "Al", "Al", "Al", "Al", "Al", "Ni", "Ni", "Ni", "Ni", "Ni", "Ni", "Ni", "Ni", "Ni", "Ni", "Al", "Al", "Al", "Al", "Al", "Ni", "Ni", "Al", "P", "P", "P", "In", "In", "In", "In", "P", "P", "P", "P", "In", "In", "In", "In", "P", "P", "P", "P", "In", "In", "In", "In", "P", "P", "P", "P", "In", "In", "In", "In", "P", "P", "P", "P", "In", "In", "In", "In", "P", "P", "P", "P", "In", "In", "In", "In", "P", "P", "P", "P", "In", "In", "In", "In", "P", "P", "P", "P", "In", "In", "In", "In", "P", "P", "P", "Al", "Ni", "Ni", "Al", "Al", "Al", "Al", "Al", "Ni", "Ni", "Ni", "Ni", "Ni", "Ni", "Ni", "Ni", "Ni", "Ni", "Al", "Al", "Al", "Al", "Al", "Al", "Ni", "Al", "Ni", "Al", "Ni", "Al", "Ni", "Al", "Ni", "Al", "Ni", "Al", "Ni", "Al", "Ni", "Al", "Ni", "Al", "Ni", "Al", "Ni", "Al", "Ni", "Al", "Ni", "Al", "Ni", "Al", "Ni", "Al", "Ni", "Al", "Ni", "Al", "Ni", "Al"], "cartesian_positions_angstrom": [[0.001, 2.09, -15.386], [2.092, 4.181, -15.362], [-3.468, 9.761, -15.26], [-0.7, 6.942, -15.281], [-5.579, 7.624, -15.236], [-2.761, 4.905, -15.26], [-5.91, 10.082, -15.297], [1.742, 6.624, -15.319], [-3.821, 12.172, -15.301], [-0.344, 4.531, -15.327], [-3.14, 7.313, -15.218], [-5.201, 5.216, -15.219], [-1.022, 1.051, -13.457], [1.024, 3.139, -13.467], [-4.514, 8.672, -13.356], [-3.822, 3.854, -13.376], [-6.952, 9.016, -13.278], [-1.389, 3.519, -13.298], [-4.923, 11.203, -13.283], [0.749, 5.51, -13.299], [-2.08, 8.351, -13.253], [-2.422, 10.768, -13.142], [-1.746, 5.931, -13.163], [-4.17, 6.262, -13.101], [0.017, 2.1, -11.714], [-3.952, 9.854, -11.576], [-0.233, 6.858, -11.59], [-5.743, 6.269, -10.441], [-2.605, 6.244, -10.44], [-6.142, 10.414, -10.208], [1.968, 6.267, -10.244], [-2.087, 8.345, -8.921], [-6.228, 8.272, -8.852], [-2.119, 4.232, -8.868], [2.088, 4.176, -8.808], [4.216, 4.16, -7.367], [-0.047, 4.19, -7.375], [-0.047, 8.319, -7.396], [-4.123, 8.372, -7.389], [0.001, 2.088, -5.919], [0.005, 6.256, -5.894], [-4.173, 6.257, -5.925], [-4.178, 10.437, -5.892], [-2.087, 10.436, -4.428], [-6.262, 10.436, -4.428], [2.087, 6.262, -4.428], [-2.087, 6.262, -4.428], [-6.262, 8.349, -2.952], [2.087, 4.174, -2.952], [-2.087, 4.174, -2.952], [-2.087, 8.349, -2.952], [0.0, 8.349, -1.476], [-4.174, 8.349, -1.476], [4.174, 4.174, -1.476], [0.0, 4.174, -1.476], [-4.174, 6.262, 0.0], [-4.174, 10.436, 0.0], [0.0, 2.087, 0.0], [0.0, 6.262, 0.0], [2.087, 6.262, 1.476], [-2.087, 6.262, 1.476], [-2.087, 10.436, 1.476], [2.087, 2.087, 1.476], [-2.087, 4.174, 2.952], [-2.087, 8.349, 2.952], [-6.262, 8.349, 2.952], [2.087, 4.174, 2.952], [4.174, 4.174, 4.428], [0.0, 4.174, 4.428], [0.0, 8.349, 4.428], [-4.174, 8.349, 4.428], [0.004, 2.082, 5.894], [0.004, 6.261, 5.924], [-4.178, 6.266, 5.892], [-4.176, 10.435, 5.919], [-2.075, 10.394, 7.368], [2.071, 2.133, 7.375], [2.116, 6.309, 7.397], [-2.112, 6.214, 7.387], [-6.263, 8.346, 8.81], [-2.015, 8.317, 8.855], [2.024, 4.206, 8.866], [-2.087, 4.179, 8.918], [-4.156, 8.224, 10.215], [-0.009, 0.115, 10.238], [0.011, 4.694, 10.44], [-0.01, 7.832, 10.439], [-0.602, 2.316, 11.58], [-3.6, 6.038, 11.593], [-4.188, 10.417, 11.719], [-0.02, 6.267, 13.094], [0.318, 3.841, 13.142], [-4.524, 4.515, 13.167], [-2.106, 4.18, 13.256], [0.742, 1.342, 13.288], [-4.947, 7.013, 13.301], [2.735, 3.48, 13.282], [-2.766, 9.045, 13.301], [2.386, 5.917, 13.356], [-2.421, 6.614, 13.376], [-3.143, 11.465, 13.456], [-5.239, 9.411, 13.466], [-1.067, 5.233, 15.221], [1.03, 7.294, 15.218], [-1.751, 10.089, 15.326], [1.715, 2.437, 15.306], [3.797, 4.524, 15.299], [-3.834, 8.003, 15.322], [1.34, 4.855, 15.239], [-1.378, 7.673, 15.262], [-3.514, 5.561, 15.282], [-0.698, 2.792, 15.262], [-6.28, 8.348, 15.365], [-4.19, 10.438, 15.386], [-2.453, 6.617, 17.291], [-2.795, 9.044, 17.333], [0.327, 3.834, 17.245], [-0.02, 6.266, 17.25], [-5.235, 9.385, 17.358], [2.758, 3.481, 17.305], [-0.366, 8.695, 17.277], [-4.885, 6.956, 17.332], [2.413, 5.909, 17.258], [-2.108, 4.178, 17.246], [-3.149, 11.488, 17.358], [0.673, 1.395, 17.305], [-1.067, 5.222, 19.254], [-1.411, 7.657, 19.302], [1.718, 2.436, 19.302], [1.367, 4.875, 19.262], [-3.846, 8.0, 19.349], [-4.193, 10.435, 19.341], [1.023, 7.31, 19.255], [-3.499, 5.568, 19.302], [3.805, 4.524, 19.302], [-0.719, 2.787, 19.257], [-1.757, 10.09, 19.349], [-6.28, 8.348, 19.346], [0.316, 3.831, 21.244], [-0.025, 6.271, 21.27], [-5.234, 9.393, 21.358], [2.761, 3.476, 21.298], [-2.452, 6.614, 21.312], [-2.803, 9.046, 21.353], [2.42, 5.917, 21.245], [-2.113, 4.182, 21.271], [-3.16, 11.48, 21.345], [0.676, 1.391, 21.299], [-0.374, 8.7, 21.325], [-4.892, 6.959, 21.356]]}, "structure_relaxed_in_r2scan": {"lattice_angstrom": [[4.174, 4.174, 0.0], [-8.349, 8.349, 0.0], [1.364, 2.787, 38.544]], "species": ["Al", "Al", "Al", "Al", "Al", "Al", "Ni", "Ni", "Ni", "Ni", "Ni", "Ni", "Ni", "Ni", "Ni", "Ni", "Al", "Al", "Al", "Al", "Al", "Ni", "Ni", "Al", "P", "P", "P", "In", "In", "In", "In", "P", "P", "P", "P", "In", "In", "In", "In", "P", "P", "P", "P", "In", "In", "In", "In", "P", "P", "P", "P", "In", "In", "In", "In", "P", "P", "P", "P", "In", "In", "In", "In", "P", "P", "P", "P", "In", "In", "In", "In", "P", "P", "P", "P", "In", "In", "In", "In", "P", "P", "P", "P", "In", "In", "In", "In", "P", "P", "P", "Al", "Ni", "Ni", "Al", "Al", "Al", "Al", "Al", "Ni", "Ni", "Ni", "Ni", "Ni", "Ni", "Ni", "Ni", "Ni", "Ni", "Al", "Al", "Al", "Al", "Al", "Al", "Ni", "Al", "Ni", "Al", "Ni", "Al", "Ni", "Al", "Ni", "Al", "Ni", "Al", "Ni", "Al", "Ni", "Al", "Ni", "Al", "Ni", "Al", "Ni", "Al", "Ni", "Al", "Ni", "Al", "Ni", "Al", "Ni", "Al", "Ni", "Al", "Ni", "Al", "Ni", "Al"], "cartesian_positions_angstrom": [[0.002, 2.091, -15.377], [2.089, 4.18, -15.344], [-3.468, 9.762, -15.217], [-0.699, 6.941, -15.244], [-5.584, 7.616, -15.19], [-2.757, 4.912, -15.221], [-5.915, 10.077, -15.27], [1.748, 6.632, -15.299], [-3.823, 12.176, -15.293], [-0.344, 4.522, -15.328], [-3.14, 7.323, -15.169], [-5.206, 5.21, -15.179], [-1.014, 1.067, -13.447], [1.008, 3.124, -13.451], [-4.514, 8.662, -13.329], [-3.826, 3.872, -13.353], [-6.951, 9.009, -13.262], [-1.396, 3.529, -13.282], [-4.934, 11.215, -13.288], [0.756, 5.499, -13.312], [-2.079, 8.353, -13.21], [-2.427, 10.766, -13.09], [-1.752, 5.94, -13.105], [-4.174, 6.263, -13.06], [0.004, 2.095, -11.704], [-3.971, 9.884, -11.576], [-0.215, 6.832, -11.599], [-5.757, 6.287, -10.466], [-2.593, 6.241, -10.468], [-6.16, 10.426, -10.224], [1.978, 6.275, -10.245], [-2.085, 8.35, -8.947], [-6.224, 8.284, -8.865], [-2.125, 4.239, -8.874], [2.086, 4.182, -8.826], [4.215, 4.162, -7.38], [-0.044, 4.191, -7.383], [-0.05, 8.321, -7.408], [-4.121, 8.378, -7.406], [-0.0, 2.089, -5.921], [0.001, 6.263, -5.897], [-4.174, 6.261, -5.926], [-4.176, 10.437, -5.896], [-2.087, 10.436, -4.428], [-6.262, 10.436, -4.428], [2.087, 6.262, -4.428], [-2.087, 6.262, -4.428], [-6.262, 8.349, -2.952], [2.087, 4.174, -2.952], [-2.087, 4.174, -2.952], [-2.087, 8.349, -2.952], [0.0, 8.349, -1.476], [-4.174, 8.349, -1.476], [4.174, 4.174, -1.476], [0.0, 4.174, -1.476], [-4.174, 6.262, 0.0], [-4.174, 10.436, 0.0], [0.0, 2.087, 0.0], [0.0, 6.262, 0.0], [2.087, 6.262, 1.476], [-2.087, 6.262, 1.476], [-2.087, 10.436, 1.476], [2.087, 2.087, 1.476], [-2.087, 4.174, 2.952], [-2.087, 8.349, 2.952], [-6.262, 8.349, 2.952], [2.087, 4.174, 2.952], [4.174, 4.174, 4.428], [0.0, 4.174, 4.428], [0.0, 8.349, 4.428], [-4.174, 8.349, 4.428], [-0.001, 2.086, 5.9], [0.001, 6.262, 5.929], [-4.175, 6.263, 5.898], [-4.175, 10.436, 5.924], [-2.073, 10.395, 7.385], [2.072, 2.13, 7.387], [2.116, 6.312, 7.412], [-2.116, 6.211, 7.409], [-6.259, 8.348, 8.834], [-2.021, 8.312, 8.875], [2.022, 4.211, 8.878], [-2.089, 4.176, 8.952], [-4.159, 8.24, 10.244], [-0.01, 0.1, 10.245], [0.02, 4.678, 10.476], [-0.023, 7.846, 10.477], [-0.573, 2.292, 11.592], [-3.627, 6.051, 11.614], [-4.187, 10.43, 11.72], [-0.02, 6.262, 13.074], [0.31, 3.836, 13.103], [-4.517, 4.51, 13.122], [-2.103, 4.181, 13.227], [0.756, 1.328, 13.307], [-4.959, 7.017, 13.329], [2.726, 3.482, 13.28], [-2.755, 9.039, 13.298], [2.38, 5.919, 13.345], [-2.41, 6.608, 13.369], [-3.161, 11.446, 13.466], [-5.218, 9.422, 13.468], [-1.073, 5.229, 15.197], [1.04, 7.294, 15.188], [-1.761, 10.09, 15.346], [1.718, 2.436, 15.314], [3.794, 4.52, 15.29], [-3.826, 8.008, 15.318], [1.333, 4.851, 15.208], [-1.371, 7.677, 15.24], [-3.516, 5.561, 15.262], [-0.695, 2.792, 15.236], [-6.278, 8.348, 15.364], [-4.192, 10.436, 15.396], [-2.449, 6.62, 17.246], [-2.799, 9.047, 17.343], [0.331, 3.843, 17.194], [-0.02, 6.27, 17.226], [-5.248, 9.378, 17.344], [2.759, 3.479, 17.305], [-0.367, 8.692, 17.232], [-4.882, 6.955, 17.337], [2.404, 5.904, 17.197], [-2.111, 4.178, 17.232], [-3.144, 11.503, 17.349], [0.669, 1.399, 17.296], [-1.067, 5.223, 19.214], [-1.409, 7.661, 19.283], [1.713, 2.433, 19.284], [1.365, 4.876, 19.238], [-3.847, 8.003, 19.353], [-4.194, 10.435, 19.329], [1.026, 7.309, 19.217], [-3.502, 5.568, 19.284], [3.807, 4.528, 19.284], [-0.721, 2.791, 19.22], [-1.761, 10.096, 19.351], [-6.279, 8.348, 19.346], [0.307, 3.821, 21.223], [-0.023, 6.271, 21.223], [-5.227, 9.4, 21.371], [2.758, 3.48, 21.262], [-2.45, 6.621, 21.32], [-2.801, 9.049, 21.34], [2.433, 5.926, 21.218], [-2.114, 4.188, 21.229], [-3.166, 11.473, 21.369], [0.678, 1.39, 21.271], [-0.378, 8.702, 21.334], [-4.893, 6.959, 21.334]]}}, {"contact_face": "(100)", "contact_strains_percent": [-2.8, -2.8], "area_angstrom2": 69.7, "formula": "Al44In32Ni37P38", "electron_barrier_eV": 0.38, "hole_barrier_eV": 0.95, "interface_energy_J_per_m2": 1.27, "k_mesh": [4, 4, 1], "largest_force_eV_per_angstrom": 0.064, "relaxation_settled": true, "thickest_mixed_layer_angstrom": 1.5, "contact_atoms": 81, "contact_atoms_over_3.6_angstrom_from_the_semiconductors": 58, "structure_from_the_learned_potential": {"lattice_angstrom": [[8.349, 0.0, 0.0], [0.0, 8.349, 0.0], [-1.7, 0.706, 39.586]], "species": ["Al", "Al", "Al", "Al", "Al", "Al", "Al", "Al", "Al", "Ni", "Ni", "Ni", "Ni", "Ni", "Ni", "Ni", "Ni", "Ni", "P", "Al", "Al", "Al", "Al", "Al", "Al", "Al", "Al", "Ni", "P", "P", "P", "P", "In", "In", "In", "In", "P", "P", "P", "P", "In", "In", "In", "In", "P", "P", "P", "P", "In", "In", "In", "In", "P", "P", "P", "P", "In", "In", "In", "In", "P", "P", "P", "P", "In", "In", "In", "In", "P", "P", "P", "P", "In", "In", "In", "In", "P", "P", "P", "P", "In", "In", "In", "In", "P", "P", "P", "P", "In", "In", "In", "In", "P", "P", "P", "P", "P", "Al", "Al", "Al", "Al", "Al", "Al", "Al", "Al", "Al", "Ni", "Ni", "Ni", "Ni", "Ni", "Ni", "Ni", "Ni", "Ni", "Al", "Al", "Al", "Al", "Al", "Al", "Al", "Al", "Al", "Ni", "Ni", "Ni", "Ni", "Ni", "Ni", "Ni", "Ni", "Ni", "Al", "Al", "Al", "Al", "Al", "Al", "Al", "Al", "Al", "Ni", "Ni", "Ni", "Ni", "Ni", "Ni", "Ni", "Ni", "Ni"], "cartesian_positions_angstrom": [[6.332, 8.343, -16.914], [6.342, 2.766, -16.855], [6.341, 5.555, -16.852], [0.818, 8.342, -16.846], [3.534, 8.342, -16.83], [0.803, 2.738, -16.812], [0.804, 5.583, -16.81], [3.542, 5.595, -16.805], [3.543, 2.727, -16.806], [7.72, 1.328, -15.405], [7.72, 6.998, -15.412], [7.746, 4.16, -15.401], [4.934, 4.161, -15.373], [4.968, 6.99, -15.347], [4.967, 1.336, -15.336], [2.196, 4.162, -15.288], [2.169, 7.063, -15.14], [2.17, 1.261, -15.13], [6.354, 8.334, -14.079], [0.772, 2.769, -13.96], [0.771, 5.56, -13.963], [3.585, 5.542, -13.926], [3.585, 2.788, -13.921], [6.34, 5.536, -13.927], [6.339, 2.795, -13.925], [0.508, 8.339, -13.539], [3.744, 8.34, -13.483], [7.768, 4.167, -12.57], [4.068, 6.479, -11.85], [4.067, 1.854, -11.845], [0.096, 6.327, -11.791], [0.092, 2.011, -11.789], [6.222, 2.076, -10.444], [6.225, 6.275, -10.447], [2.107, 6.277, -10.24], [2.104, 2.058, -10.24], [6.248, 4.176, -8.956], [6.264, -0.001, -8.911], [2.108, 4.169, -8.828], [2.092, 8.342, -8.756], [4.206, 4.174, -7.382], [4.214, 8.348, -7.361], [-0.025, 4.174, -7.414], [-0.034, 8.348, -7.364], [4.187, 6.255, -5.904], [4.187, 2.091, -5.905], [-0.011, 6.248, -5.915], [-0.011, 2.098, -5.916], [6.262, 2.087, -4.428], [6.262, 6.262, -4.428], [2.087, 2.087, -4.428], [2.087, 6.262, -4.428], [6.262, 4.174, -2.952], [6.262, 0.0, -2.952], [2.087, 4.174, -2.952], [2.087, 0.0, -2.952], [0.0, 8.349, -1.476], [0.0, 4.174, -1.476], [4.174, 8.349, -1.476], [4.174, 4.174, -1.476], [0.0, 2.087, 0.0], [0.0, 6.262, 0.0], [4.174, 2.087, 0.0], [4.174, 6.262, 0.0], [2.087, 6.262, 1.476], [2.087, 2.087, 1.476], [6.262, 6.262, 1.476], [6.262, 2.087, 1.476], [2.087, 0.0, 2.952], [2.087, 4.174, 2.952], [6.262, 0.0, 2.952], [6.262, 4.174, 2.952], [4.174, 4.174, 4.428], [4.174, 8.349, 4.428], [0.0, 4.174, 4.428], [0.0, 0.0, 4.428], [4.159, 6.261, 5.927], [4.186, 2.087, 5.909], [0.012, 6.261, 5.901], [-0.018, 2.086, 5.902], [6.259, 2.087, 7.404], [6.276, 6.262, 7.356], [2.08, 2.09, 7.341], [2.066, 6.263, 7.42], [6.334, 4.194, 8.86], [6.334, 8.328, 8.86], [2.071, 0.046, 8.859], [2.071, 4.131, 8.862], [4.219, 8.294, 10.25], [4.221, 4.23, 10.252], [0.042, 4.062, 10.457], [0.044, 0.12, 10.456], [3.798, 6.263, 11.732], [0.154, 6.266, 11.795], [7.136, 2.086, 11.829], [4.246, 2.085, 11.831], [1.983, 2.086, 11.943], [1.912, 6.262, 13.52], [7.439, 6.264, 13.844], [4.697, 6.263, 13.842], [7.436, 3.4, 13.897], [7.437, 0.778, 13.9], [1.854, 3.415, 13.927], [1.855, 0.76, 13.927], [4.635, 0.768, 13.953], [4.633, 3.411, 13.956], [6.055, 4.854, 15.203], [6.054, 7.673, 15.204], [3.217, 7.636, 15.218], [3.214, 4.89, 15.218], [0.499, 4.872, 15.246], [0.5, 7.653, 15.248], [6.029, 2.088, 15.451], [0.462, 2.087, 15.464], [3.254, 2.086, 15.488], [4.645, 6.262, 16.759], [7.431, 6.263, 16.768], [1.864, 6.263, 16.788], [7.427, 0.663, 16.848], [7.426, 3.511, 16.844], [4.644, 0.655, 16.85], [4.644, 3.52, 16.848], [1.862, 0.666, 16.86], [1.863, 3.508, 16.856], [0.467, 4.895, 18.281], [0.465, 2.091, 18.298], [0.466, 7.624, 18.298], [6.033, 4.902, 18.286], [6.033, 2.09, 18.296], [6.032, 7.617, 18.289], [3.262, 4.899, 18.296], [3.261, 2.09, 18.298], [3.263, 7.62, 18.301], [1.86, 6.25, 19.798], [1.86, 3.495, 19.777], [1.865, 0.689, 19.768], [7.43, 6.252, 19.8], [7.429, 3.494, 19.78], [7.422, 0.688, 19.773], [4.647, 6.256, 19.815], [4.646, 3.489, 19.791], [4.648, 0.688, 19.779], [0.473, 4.864, 21.329], [0.474, 2.09, 21.235], [0.474, 7.652, 21.254], [6.056, 4.865, 21.292], [6.052, 2.092, 21.265], [6.052, 7.65, 21.288], [3.233, 4.864, 21.308], [3.234, 2.09, 21.258], [3.234, 7.652, 21.28]]}, "structure_relaxed_in_r2scan": {"lattice_angstrom": [[8.349, 0.0, 0.0], [0.0, 8.349, 0.0], [-1.708, 0.702, 39.602]], "species": ["Al", "Al", "Al", "Al", "Al", "Al", "Al", "Al", "Al", "Ni", "Ni", "Ni", "Ni", "Ni", "Ni", "Ni", "Ni", "Ni", "P", "Al", "Al", "Al", "Al", "Al", "Al", "Al", "Al", "Ni", "P", "P", "P", "P", "In", "In", "In", "In", "P", "P", "P", "P", "In", "In", "In", "In", "P", "P", "P", "P", "In", "In", "In", "In", "P", "P", "P", "P", "In", "In", "In", "In", "P", "P", "P", "P", "In", "In", "In", "In", "P", "P", "P", "P", "In", "In", "In", "In", "P", "P", "P", "P", "In", "In", "In", "In", "P", "P", "P", "P", "In", "In", "In", "In", "P", "P", "P", "P", "P", "Al", "Al", "Al", "Al", "Al", "Al", "Al", "Al", "Al", "Ni", "Ni", "Ni", "Ni", "Ni", "Ni", "Ni", "Ni", "Ni", "Al", "Al", "Al", "Al", "Al", "Al", "Al", "Al", "Al", "Ni", "Ni", "Ni", "Ni", "Ni", "Ni", "Ni", "Ni", "Ni", "Al", "Al", "Al", "Al", "Al", "Al", "Al", "Al", "Al", "Ni", "Ni", "Ni", "Ni", "Ni", "Ni", "Ni", "Ni", "Ni"], "cartesian_positions_angstrom": [[6.337, 8.348, -16.949], [6.345, 2.762, -16.876], [6.346, 5.561, -16.874], [0.834, 8.347, -16.872], [3.534, 8.347, -16.859], [0.813, 2.729, -16.82], [0.814, 5.595, -16.819], [3.544, 5.605, -16.811], [3.545, 2.719, -16.81], [7.733, 1.312, -15.423], [7.731, 7.02, -15.44], [7.758, 4.161, -15.425], [4.937, 4.163, -15.402], [4.965, 7.013, -15.372], [4.962, 1.316, -15.346], [2.2, 4.16, -15.306], [2.188, 7.09, -15.138], [2.187, 1.238, -15.111], [6.357, 8.332, -14.13], [0.776, 2.749, -13.989], [0.778, 5.584, -14.001], [3.599, 5.552, -13.94], [3.6, 2.785, -13.928], [6.356, 5.544, -14.006], [6.356, 2.792, -13.999], [0.501, 8.338, -13.548], [3.756, 8.343, -13.464], [7.797, 4.173, -12.612], [4.072, 6.472, -11.845], [4.067, 1.868, -11.834], [0.07, 6.303, -11.801], [0.06, 2.044, -11.789], [6.21, 2.065, -10.417], [6.217, 6.282, -10.429], [2.092, 6.268, -10.252], [2.085, 2.074, -10.245], [6.234, 4.177, -8.939], [6.262, -0.004, -8.892], [2.099, 4.174, -8.815], [2.085, 8.344, -8.774], [4.199, 4.175, -7.375], [4.2, 8.347, -7.367], [-0.033, 4.174, -7.413], [-0.026, 8.346, -7.362], [4.184, 6.258, -5.897], [4.184, 2.089, -5.899], [-0.012, 6.248, -5.907], [-0.012, 2.098, -5.909], [6.262, 2.087, -4.428], [6.262, 6.262, -4.428], [2.087, 2.087, -4.428], [2.087, 6.262, -4.428], [6.262, 4.174, -2.952], [6.262, 0.0, -2.952], [2.087, 4.174, -2.952], [2.087, 0.0, -2.952], [0.0, 8.349, -1.476], [0.0, 4.174, -1.476], [4.174, 8.349, -1.476], [4.174, 4.174, -1.476], [0.0, 2.087, 0.0], [0.0, 6.262, 0.0], [4.174, 2.087, 0.0], [4.174, 6.262, 0.0], [2.087, 6.262, 1.476], [2.087, 2.087, 1.476], [6.262, 6.262, 1.476], [6.262, 2.087, 1.476], [2.087, 0.0, 2.952], [2.087, 4.174, 2.952], [6.262, 0.0, 2.952], [6.262, 4.174, 2.952], [4.174, 4.174, 4.428], [4.174, 8.349, 4.428], [0.0, 4.174, 4.428], [0.0, 0.0, 4.428], [4.165, 6.262, 5.93], [4.189, 2.088, 5.902], [0.017, 6.262, 5.902], [-0.013, 2.087, 5.891], [6.265, 2.09, 7.403], [6.285, 6.265, 7.379], [2.084, 2.089, 7.342], [2.071, 6.263, 7.433], [6.35, 4.184, 8.867], [6.35, 8.347, 8.869], [2.078, 0.053, 8.865], [2.073, 4.125, 8.865], [4.228, 8.308, 10.253], [4.226, 4.218, 10.248], [0.056, 4.032, 10.488], [0.059, 0.153, 10.485], [3.804, 6.26, 11.708], [0.152, 6.27, 11.783], [7.09, 2.093, 11.872], [4.294, 2.094, 11.841], [1.99, 2.085, 11.952], [1.906, 6.26, 13.512], [7.438, 6.262, 13.839], [4.684, 6.256, 13.831], [7.434, 3.4, 13.929], [7.434, 0.779, 13.928], [1.845, 3.405, 13.939], [1.846, 0.768, 13.938], [4.628, 0.77, 13.96], [4.628, 3.406, 13.968], [6.044, 4.862, 15.221], [6.041, 7.664, 15.2], [3.212, 7.626, 15.206], [3.21, 4.898, 15.218], [0.498, 4.884, 15.24], [0.498, 7.641, 15.257], [6.025, 2.084, 15.462], [0.461, 2.082, 15.488], [3.245, 2.082, 15.497], [4.638, 6.268, 16.752], [7.428, 6.261, 16.758], [1.862, 6.259, 16.78], [7.416, 0.658, 16.843], [7.424, 3.514, 16.833], [4.641, 0.649, 16.843], [4.638, 3.517, 16.839], [1.863, 0.662, 16.856], [1.858, 3.511, 16.846], [0.463, 4.896, 18.27], [0.459, 2.094, 18.287], [0.464, 7.618, 18.278], [6.029, 4.904, 18.274], [6.023, 2.091, 18.287], [6.027, 7.613, 18.295], [3.258, 4.901, 18.284], [3.266, 2.091, 18.288], [3.262, 7.616, 18.3], [1.856, 6.249, 19.788], [1.858, 3.493, 19.766], [1.86, 0.69, 19.76], [7.429, 6.25, 19.79], [7.424, 3.491, 19.769], [7.422, 0.69, 19.763], [4.642, 6.249, 19.815], [4.644, 3.488, 19.794], [4.644, 0.692, 19.778], [0.471, 4.861, 21.348], [0.473, 2.091, 21.22], [0.472, 7.653, 21.245], [6.066, 4.864, 21.307], [6.059, 2.097, 21.269], [6.058, 7.642, 21.284], [3.216, 4.863, 21.316], [3.222, 2.097, 21.26], [3.223, 7.644, 21.279]]}}], "notes_on_the_results": {"notes": ["in cells 1 and 4 the two interfaces together are rich in the semiconductor's anions, as the search could choose among a face's endings and add atoms; a real contact with fewer to draw on could have another barrier", "in 1 of its 4 cells the two crystals have mixed, so the interface isn't abrupt: the barrier there is that of the mixed layer found, and not of the contact's own crystal and face, and the interface energy includes the heat of that reaction, as far as this thin cell and short search let it go", "the search could add or remove atoms at the chemical potentials given, as if from a reservoir, and the interface energy includes what that gained; had the two crystals been their only source, with pure elements left over, the same cells would give 1.46 J/m², or less if those elements reacted in turn"]}, "run_times": ["structure search with the learned potential PET-MAD, 5 runs (136 to 175 atoms): 600 to 1,149 s each on 16 vCPUs (AMD EPYC).", "r²SCAN relaxation in our DFT code, 4 runs (136 to 151 atoms): 94 to 220 s each on 16 vCPUs (AMD EPYC, Intel Xeon).", "r²SCAN single point in our DFT code (136 atoms): 571 s on 16 vCPUs (AMD EPYC).", "r²SCAN single point in our DFT code, 3 runs (150 to 151 atoms): 108 to 254 s each on 16 vCPUs (AMD EPYC)."]}